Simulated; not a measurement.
{"what": "The passage of one Pt atom through monolayer 1T-TiS₂ with no defect.", "series": ["Metals through monolayer 1T-TiS₂ with no defect (the metal changes)", "Pt through openings in monolayer 1T-TiS₂ (the opening changes)", "Pt through sheets with no defect (the sheet changes)"], "method": "Plane-wave PAW DFT in our DFT code, with a smooth cutoff about 570 eV, Gaussian smearing of 0.05 eV, a dipole correction and a search for lower electronic states at each minimum and top. Structures, and every value that names no other method, are from r²SCAN+rVV10 on a shifted 2×2 k-mesh, at its own lattice constant. The values of HSE06+rVV10, rev-vdW-DF2, RPBE are single points at those structures, and not their own minima or saddles. HSE06's rVV10 has our DFT code's own fitted damping. RPBE has no dispersion. Each value under energies includes the change that r²SCAN+rVV10 gave on a shifted 4×4 k-mesh. The periodic cell is neutral, with one guest, and the sheet free-standing, with no substrate, metal film or field. Energies are static, with no zero-point or thermal terms, and with collinear spin and no spin–orbit coupling.", "search": "The learned potential PET-MAD-S 1.6 proposed the structures: it dropped the atom on up to ten spots of each face (or of one, where they're alike) and put it at 16 random places in the sheet, all within 2.3 Å of the cell's middle, and relaxed 5 ways through, of which 2 had their minima relaxed in DFT. The minima and tops given here were then relaxed in r²SCAN+rVV10, with every atom free and the cell fixed, the tops by a climbing elastic band. The atom was also dropped on any of the usual sites that those lacked in r²SCAN+rVV10 itself. The path is the lowest over all those hops, which may be joined through copies by symmetry. Hops that looked far lower than the highest weren't climbed. No path was tried on which the atom stays behind in place of one of the sheet's, so a lower route may exist.", "lab_check": "The barriers are unchecked, as we found no measured one for a metal's passage through a known opening. Against related measurements, mostly on supported sheets or bulk crystals, r²SCAN+rVV10 missed two of our marks. Taking a top under the free atom's energy plus 0.3 eV as passable, it gave 4 of 5 reported outcomes (3 of them inferred with DFT's help), but not the only one that was blocked, Au at bilayer silica. For K on graphene it gave a binding 46% (0.46 eV) stronger, and a height just over 7% lower, than those on graphite, against marks of 25% and 7%. It met our marks on 6 bond lengths in graphene's holes (1.2% off on average; 4 are EXAFS fits of N-doped carbon powders) and on adatoms' sites and magnetism (5 of 6 right, but not Co's site).", "known_errors": "The search can miss a lower path or minimum. A second one, with other random starts and twice the effort, moved 5 of 58 random cases' barriers by over 0.1 eV: one down by 0.4 eV (53%), and four up by 8 to 14%. Another learned potential led DFT to a barrier over 0.1 eV lower in 2 of 27 (by 4 to 5%), and to such a deeper minimum in 1 of 28 (by 7% of its binding). Cells about twice as large moved 10 barriers by 0.05 eV on average (1.5% of their mean, but 45% of the smallest), and their binding energies by up to 7%, though the cases that depend most on the k-mesh weren't among them. In 4 cases VASP, on the same structures, differed by up to 0.02 eV in the barrier (at most 8%) and up to 0.13 eV in the binding energy (29% of that one).", "definitions": "A minimum counts if the guest has pulled none of the sheet's atoms from its place, or else only where no other was found. A landing is the lowest such one that an atom dropped from that side relaxed into, which can lie within the sheet, or at which the proposed paths stopped at over 1.9 Å from the middle on that side, if the way from there has the same top. A barrier is the path's top over that landing, so it leaves out the energy to get away again afterwards. The binding energy is the free atom's and the empty sheet's, less that of the deepest minimum that counts, which needn't lie on the path. A height is over the sheet's middle plane, as that lies about the atom. The solid metal is fcc Pt.", "empty_sheet": {"cell": "Ti16S32", "unstrained_lattice_constant_A": 3.411, "faces_are_alike": true, "widest_straight_channel_radius_to_the_nuclei_A": 1.14, "cell_moment_muB": {"r²SCAN+rVV10": 0.0, "HSE06+rVV10": 0.0, "rev-vdW-DF2": 0.0, "RPBE": 0.0}, "work_function_of_the_upper_face_eV": 5.98}, "free_atom_moment_muB": {"r²SCAN+rVV10": 2.0, "HSE06+rVV10": 2.0, "rev-vdW-DF2": 2.0, "RPBE": 2.0}, "energies": {"barrier_from_above_eV": {"r²SCAN+rVV10": 1.93, "HSE06+rVV10": 1.94, "rev-vdW-DF2": 1.81, "RPBE": 1.94}, "binding_energy_eV": {"r²SCAN+rVV10": 4.69, "HSE06+rVV10": 4.36, "rev-vdW-DF2": 4.66, "RPBE": 3.65}, "top_over_the_free_atom_eV": {"r²SCAN+rVV10": -2.76, "HSE06+rVV10": -2.43, "rev-vdW-DF2": -2.84, "RPBE": -1.71}, "deepest_minimum_over_the_solid_metal_eV": {"r²SCAN+rVV10": 1.42}, "top_over_the_solid_metal_eV": {"r²SCAN+rVV10": 3.35}}, "agreement": {"barrier_from_above": "The 4 functionals span 0.13 eV (7% of r²SCAN+rVV10's value), and agree on the sign.", "binding_energy": "The 4 functionals span 1.04 eV (22% of r²SCAN+rVV10's value), and agree on the sign.", "top_over_the_free_atom": "The 4 functionals span 1.13 eV (41% of r²SCAN+rVV10's value), and agree on the sign."}, "rates": {"about": "log₁₀ of the passages a second of an atom at the upper landing, by Arrhenius's law with an assumed, and not calculated, attempt frequency of 10¹³ per second. It leaves out getting away on the far side, and the atom's leaving by easier ways.", "at_100_C": {"r²SCAN+rVV10": -13.1, "HSE06+rVV10": -13.2, "rev-vdW-DF2": -11.4, "RPBE": -13.2, "spread_in_decades": 1.8}, "at_400_C": {"r²SCAN+rVV10": -1.4, "HSE06+rVV10": -1.5, "rev-vdW-DF2": -0.6, "RPBE": -1.5, "spread_in_decades": 1.0}}, "landing_from_above": {"height_A": 1.91, "nearest_neighbours_A": {"S": [2.26, 2.26, 2.27], "Ti": [2.76, 2.76, 2.77]}, "guest_hirshfeld_moment_muB": 0.0, "guest_bader_charge_e": -0.06, "largest_move_of_a_sheet_atom_A": 0.28, "cell_moment_muB": {"r²SCAN+rVV10": 0.0, "HSE06+rVV10": 0.0, "rev-vdW-DF2": 0.0, "RPBE": 0.0}, "work_function_of_the_upper_face_eV": 5.7}, "top_of_the_path": {"height_A": 0.01, "nearest_neighbours_A": {"S": [2.26, 2.41, 2.59], "Ti": [2.38, 2.4, 2.49]}, "guest_hirshfeld_moment_muB": 0.0, "guest_bader_charge_e": -0.3, "sheet_bonds_opened": ["S–Ti from 2.42 to 3.59 Å", "S–Ti from 2.45 to 3.05 Å", "S–Ti from 2.45 to 3.80 Å"], "largest_move_of_a_sheet_atom_A": 1.05, "cell_moment_muB": {"r²SCAN+rVV10": 0.0, "HSE06+rVV10": 0.0, "rev-vdW-DF2": 0.0, "RPBE": 0.0}, "work_function_of_the_upper_face_eV": 5.94, "energy_of_bending_the_sheet_alone_eV": 3.15}, "path": {"about": "From above to below, in r²SCAN+rVV10, without the finer mesh. Energies count from the landing from above, and the images' include the smearing's entropy.", "steps": [{"minimum_eV": 0.0, "height_A": 1.91, "nearest_neighbours_A": {"S": [2.26, 2.26, 2.27], "Ti": [2.76, 2.76, 2.77]}}, {"hop": "climbed", "top_eV": 1.94, "images_height_A": [1.91, 1.78, 1.3, 0.75, 0.01, -0.63, -1.3, -1.73, -1.91], "images_eV": [0.0, 0.29, 0.54, 0.78, 1.94, 1.24, 0.65, 0.3, 0.0], "images_cell_moment_muB": [0, 0, 0, 0, 0, 0, 0, 0, 0]}, {"minimum_eV": 0.0, "height_A": -1.91, "nearest_neighbours_A": {"S": [2.26, 2.26, 2.27], "Ti": [2.76, 2.76, 2.77]}}], "higher_paths_tops_eV": [2.07]}, "structures": {"about": "Cartesian positions in Å, from r²SCAN+rVV10, of the guest and of 24 of the sheet's atoms about its way.", "cell": [[13.645, 0.0, 0.0], [-6.822, 11.817, 0.0], [0.0, 0.0, 17.0]], "empty": ["Ti -0.84 1.50 0.00", "S 0.86 0.50 1.41", "S -0.86 -0.50 -1.41", "Ti -2.57 4.41 0.00", "S -0.86 3.44 1.41", "S -2.55 2.47 -1.41", "Ti 0.84 -1.50 0.00", "S 2.55 -2.47 1.41", "S 0.86 -3.44 -1.41", "Ti 2.54 1.45 0.00", "S 4.26 0.49 1.41", "S 2.56 -0.49 -1.41", "Ti 0.87 4.46 0.00", "S 2.56 3.45 1.41", "S 0.85 2.45 -1.41", "Ti 4.28 -1.45 0.00", "S 4.27 2.47 -1.41", "Ti -4.28 1.45 0.00", "S -2.56 0.49 1.41", "S -4.26 -0.49 -1.41", "Ti -0.87 -4.46 0.00", "Ti -2.54 -1.45 0.00", "S -0.85 -2.45 1.41", "S -2.56 -3.45 -1.41"], "landing_from_above": ["Pt -0.85 -0.48 2.04", "Ti -0.85 1.51 0.12", "S 1.07 0.61 1.55", "S -0.85 -0.50 -1.28", "Ti -2.58 4.43 -0.01", "S -0.85 3.48 1.44", "S -2.51 2.44 -1.37", "Ti 0.87 -1.49 0.13", "S 2.60 -2.49 1.44", "S 0.86 -3.40 -1.38", "Ti 2.57 1.48 -0.06", "S 4.30 0.50 1.36", "S 2.52 -0.52 -1.38", "Ti 0.87 4.45 -0.01", "S 2.59 3.48 1.36", "S 0.81 2.44 -1.38", "Ti 4.28 -1.46 -0.01", "S 4.25 2.45 -1.47", "Ti -4.29 1.47 -0.06", "S -2.77 0.61 1.55", "S -4.22 -0.52 -1.38", "Ti -0.85 -4.46 -0.07", "Ti -2.58 -1.48 0.13", "S -0.84 -2.69 1.54", "S -2.57 -3.40 -1.38"], "top_of_the_path": ["Pt 0.54 0.35 0.20", "Ti -1.28 1.89 0.12", "S 1.44 0.83 2.21", "S -0.82 -0.63 -1.54", "Ti -2.65 4.59 -0.03", "S -0.96 3.62 1.52", "S -2.67 2.56 -1.49", "Ti 0.85 -1.99 -0.27", "S 2.51 -2.57 1.31", "S 0.87 -3.74 -1.67", "Ti 2.70 1.57 0.46", "S 4.48 0.40 1.51", "S 2.59 -0.46 -1.28", "Ti 0.87 4.49 0.03", "S 2.62 3.70 1.56", "S 0.81 2.52 -1.18", "Ti 4.28 -1.51 -0.07", "S 4.22 2.44 -1.32", "Ti -4.41 1.43 -0.08", "S -2.65 0.49 1.37", "S -4.27 -0.50 -1.46", "Ti -0.93 -4.60 -0.09", "Ti -2.46 -1.47 -0.08", "S -0.82 -2.56 1.29", "S -2.59 -3.48 -1.48"]}, "run_times": ["relaxation with r²SCAN+rVV10 in our DFT code (3 atoms): 6 s on 8 vCPUs (AMD EPYC).", "starting structures, relaxed by the learned potential PET-MAD-S 1.6 (48 atoms): 31 s on 4 vCPUs (AMD EPYC).", "r²SCAN+rVV10 relaxations in our DFT code, with searches for lower electronic states, 9 runs (48 to 49 atoms): 81 to 403 s each on 16 vCPUs (AMD EPYC).", "a search for resting places and paths, by the learned potential PET-MAD-S 1.6 (49 atoms): 617 s on 8 vCPUs (AMD EPYC).", "r²SCAN+rVV10 climbing elastic band in our DFT code, with a search for lower electronic states at its top, 2 runs (49 atoms): 826 to 827 s each on 16 vCPUs (AMD EPYC).", "single points in our DFT code, with searches for lower electronic states, by r²SCAN+rVV10, rev-vdW-DF2, RPBE, 4 runs (1 to 49 atoms): 229 to 1,155 s each on 16 vCPUs (AMD EPYC).", "HSE06+rVV10 single point in our DFT code, started from r²SCAN+rVV10's, with searches for lower electronic states, 4 runs (1 to 49 atoms): 45 to 55 s each on one H200.", "single points in our DFT code, with searches for lower electronic states, by r²SCAN+rVV10 (48 atoms): 179 s on 16 vCPUs (AMD EPYC).", "r²SCAN+rVV10 relaxation of the solid metal in our DFT code (1 atoms): 10 s on 8 vCPUs (AMD EPYC)."]}